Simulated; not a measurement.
{"step": "SiCl2CH3* → CH3* + SiCl2*", "face": "tetragonal MoSi₂(110)", "about": "Part of a network of reactions for the thermal atomic layer deposition of MoSi2 on itself. The slab was cut from the crystal at rev-vdW-DF2's lattice (a = 3.215, c = 7.867 Å), and is 6.8 Å thick, with its lowest 50% of atoms held and Mo and Si outermost. In rev-vdW-DF2 its surface energy is 8% above that of the lowest face that was tried, (112), at chemical potentials midway between those of the film's equilibria with its two neighbouring solids. In rev-vdW-DF2's tests of this slab with Cl, CO and an adatom, a finer k-mesh than the energies' moved an energy of adsorption by up to 0.005 eV (0.2%), a wider cell (where the site was the same) by 0.007 eV (0.3%), and more held layers by 0.04 eV (2.1%), where the percentages are of those energies' mean size. The film is taken to be this form of the crystal, though it may grow in another, or be amorphous.", "method": "Plane-wave PAW DFT in our DFT code. rev-vdW-DF2 made the structures and vibrations, from starts that learned potentials proposed, and r²SCAN+rVV10, optB88-vdW and RPBE are single points on those structures. optB88-vdW is close kin to rev-vdW-DF2, so their agreement shows little, and RPBE has no dispersion, so it binds large fragments too weakly. A star marks what is adsorbed. Each fragment is alone in its cell on a clean face, where a film that grows is crowded and rough. Energies are electronic, with no zero-point energy unless they say so. The slab is Mo28Si56, with its lowest 42 atoms held, in a cell of 1.25 nm² by 25 Å, with a dipole correction. Its k-mesh is 2×2 shifted for structures and 3×3 for energies, which are extrapolated from a Gaussian smearing of 0.2 eV. Each energy had a search for lower electronic states. rev-vdW-DF2's also tested for a magnet, and the other methods have spin only where it found one. Wavenumbers are with the slab held still, so by the reduced mass the stretch of a bond to one of its atoms is too low, by up to about half where that atom is much the lighter. Reactants and products are each at their lowest found, and apart, from runs that aren't among those timed here. Atoms count as bonded within 1.22 times the sum of their covalent radii plus 0.1 Å, and hollows of different stacking aren't told apart.", "search": "The learned potential PET-MAD began 18 scans and 40 guesses with the bonds half made, and refined the lowest, which it also tried at 24 other places. Another learned potential climbed from 32 copies of the lowest tops. DFT tried 3 of the lowest paths, and a lower one may exist. Moves between sites and conformers are taken to be faster than the step. One calculator jumped between all these structures, which is the likely cause of any warning on its trajectory's energy.", "known_errors": ["Against 15 barriers of small molecules on Ru, Rh, Ir and NiAl, derived from measurements (three are those of functionals that match molecular beams, one of them RPBE), the mean absolute error was 0.41 eV (46% of the mean size) in rev-vdW-DF2, 0.50 (55%) in r²SCAN+rVV10, 0.35 (39%) in optB88-vdW and 0.16 (18%) in RPBE. On average rev-vdW-DF2 put the 7 from the gas 0.56 eV (77%) too low, the 5 splittings on the surface 0.29 eV (31%) too low and the 3 recombinations 0.28 eV (22%) too high. In rev-vdW-DF2, 29 differences between them of over 0.2 eV (0.87 on average) were 58% off, and 86% had the right sign. So rev-vdW-DF2 missed our pass mark (0.2 eV and 25%, with differences under 50% off and 85% right in sign). RPBE met it. Trends between faces are barely tested. No measured case had a halogen, a precursor or a large ligand, or was on Mo or a silicide.", "A random 162 steps were searched again on PET-MAD alone, about three times as hard and from another seed. In rev-vdW-DF2 its top was over 0.1 eV lower (about 14% of a typical barrier) in 24, and that much higher in 11. Only 10 of the lower ones were converged saddles that lead to the products, and those were at most 0.5 eV lower.", "As a test of the program alone, VASP made r²SCAN+rVV10 single points on the same structures for 1099 steps of smaller fragments without spin. Its barriers differed from our DFT code's by a mean 0.004 eV (0.6% of their mean size), and by at most 0.03."], "outcome": "The top is a saddle that was converged on DFT's forces, with a negative curvature along its mode. DFT relaxations from its two sides gave the structures before and after it. Those could stop at 0.05 eV/Å, so either may be a shelf and no true minimum.", "top_above_the_reactants_eV": {"rev-vdW-DF2": 1.38, "r²SCAN+rVV10": 1.3, "optB88-vdW": 1.42, "RPBE": 1.28, "range": "0.14 eV, 10% of their mean size (0.12 eV without RPBE)"}, "reaction_energy_eV": {"rev-vdW-DF2": 0.64, "r²SCAN+rVV10": 0.5, "optB88-vdW": 0.68, "RPBE": 0.57, "range": "0.18 eV, 30% of their mean size (0.18 eV without RPBE)", "signs": "agree"}, "rates": {"about": "By transition-state theory, at kT/h over the highest in free energy of the top and the two sides, with no tunnelling, diffusion or count of equivalent paths. Where two fragments meet, a constant is per site, and is to be multiplied by both coverages. The adsorbate's atoms vibrate harmonically on a rigid slab, with imaginary modes and those under 50 cm⁻¹ raised to that, which understates the entropy of what is loosely bound.", "°C": [200, 300, 400], "forward": {"rev-vdW-DF2_zero_point_change_to_the_top_eV": -0.02, "rev-vdW-DF2_prefactor_over_the_top_at_300_°C_per_s": "6.8e+12", "log10_rate_constant_per_s": {"rev-vdW-DF2": [-1.7, 0.9, 2.7], "r²SCAN+rVV10": [-0.8, 1.6, 3.3], "optB88-vdW": [-2.1, 0.5, 2.4], "RPBE": [-0.6, 1.7, 3.4], "range": [1.5, 1.2, 1.0], "range_without_RPBE": [1.3, 1.1, 0.9]}}, "backward": {"rev-vdW-DF2_zero_point_change_to_the_top_eV": 0.0, "rev-vdW-DF2_prefactor_over_the_top_at_300_°C_per_s": "1.4e+13", "log10_rate_constant_per_s": {"rev-vdW-DF2": [5.3, 6.7, 7.7], "r²SCAN+rVV10": [4.6, 6.2, 7.2], "optB88-vdW": [5.2, 6.7, 7.7], "RPBE": [5.6, 7.0, 7.9], "range": [1.0, 0.8, 0.7], "range_without_RPBE": [0.7, 0.5, 0.5]}}}, "in_rev-vdW-DF2": {"apart": {"SiCl2CH3*": "Si to 1 Mo and 1 Si; Cl to 1 Mo (×2)", "CH3*": "C to 1 Mo and 1 Si; H to 1 Mo", "SiCl2*": "Cl to 1 Mo; Si to 2 Mo and 2 Si"}, "along_the_path": {"before": {"eV_against_the_top_on_the_structures_mesh": -1.01, "parting_C1–Si5_Å": 1.87, "bonded": "Si to 1 Si; Cl to 1 Mo (×2)"}, "top": {"eV_against_the_top_on_the_structures_mesh": 0.0, "parting_C1–Si5_Å": 2.5, "bonded": "C to 1 Mo; Si to 2 Mo and 2 Si"}, "after": {"eV_against_the_top_on_the_structures_mesh": -0.6, "parting_C1–Si5_Å": 3.94, "bonded": "C to 1 Mo; Si to 1 Mo"}}, "at_the_top": {"bonds_to_the_slab_Å": {"C1–Mo(s)": [2.4], "Si5–Si(s)": [2.38, 2.4], "Si5–Mo(s)": [2.63, 3.06]}, "own_bonds_Å": {"C1–H2": 1.1, "C1–H3": 1.1, "C1–H4": 1.1, "Si5–Cl6": 2.12, "Si5–Cl7": 2.15}, "bader_charge_e": -0.59, "bader_charges_e": {"C1": -0.38, "H2": 0.01, "H3": 0.01, "H4": 0.01, "Si5": 1.2, "Cl6": -0.72, "Cl7": -0.72}, "work_function_eV": {"clean": 4.45, "with_it": 4.98}, "d_band_centre_of_the_bonded_atoms_when_clean_eV": -0.11, "largest_move_of_a_slab_atom_Å": 0.21, "wavenumbers_cm-1": "180i 37 60 67 134 140 157 173 202 248 349 438 468 640 708 1183 1379 1421 2934 2991 3035", "structure_Å": "C1 0.00 0.00 2.39; H2 0.31 -1.05 2.45; H3 -1.06 0.08 2.66; H4 0.58 0.49 3.19; Si5 0.62 2.34 1.78; Cl6 -0.85 3.00 3.16; Cl7 2.35 2.37 3.06; Mo(s) 0.23 0.41 0.04; Si(s) 2.04 2.33 -0.13; Si(s) -0.75 2.87 -0.11; Mo(s) 1.06 4.74 -0.07"}}, "run_times": ["a search for a fragment's poses with the learned potential PET-MAD (91 atoms): 456 s on 16 vCPUs (Intel Xeon).", "a search for a step's saddles with the learned potential PET-MAD (91 atoms): 827 s on 16 vCPUs (Intel Xeon).", "rev-vdW-DF2 search for a saddle and its ends in our DFT code, with the learned potential PET-MAD choosing the steps, 2 runs (91 atoms): 639 to 1,294 s each on 16 vCPUs (AMD EPYC, Intel Xeon).", "rev-vdW-DF2 relaxation of a slab in our DFT code (84 atoms): 23 s on 16 vCPUs (AMD EPYC).", "rev-vdW-DF2 single point on a slab in our DFT code, with a search for lower electronic states, 3 runs (84 to 91 atoms): 23 to 376 s each on 16 vCPUs (AMD EPYC, Intel Xeon).", "r²SCAN+rVV10 single point on a slab in our DFT code, with a search for lower electronic states, 2 runs (84 to 91 atoms): 89 to 186 s each on 16 vCPUs (AMD EPYC, Intel Xeon).", "optB88-vdW single point on a slab in our DFT code, with a search for lower electronic states, 2 runs (84 to 91 atoms): 34 to 71 s each on 16 vCPUs (AMD EPYC).", "RPBE single point on a slab in our DFT code, with a search for lower electronic states, 2 runs (84 to 91 atoms): 37 to 49 s each on 16 vCPUs (AMD EPYC).", "searches for saddles and their ends with a learned potential, and not DFT (91 atoms): 16 s on one shared H100.", "rev-vdW-DF2 force constants of an adsorbate by finite differences in our DFT code, 2 runs (91 atoms): 402 to 700 s each on 16 vCPUs (Intel Xeon)."]}